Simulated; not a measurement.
{"formula": "K3PbNp3S8", "space_group": "R-3m", "property": "Mössbauer parameters", "of": {"nucleus": "237Np"}, "method": {"name": "r²SCAN+rVV10", "program": "dft", "known_error": "In our tests its isomer shifts missed 6 measured ones by 6 mm/s on average, of a range of 92."}, "notes": ["The parameters are for atoms at rest. They are calculated with harder PAW data than usual. Velocities are for the γ ray of 59.54 keV. The coupling is eQVzz, for the ground level's tabulated quadrupole moment Q of +3886 mb (Stone, IAEA, INDC(NDS)-0833, 2021).", "The isomer shift is against NpAl₂, from the density at the nucleus by a straight line that is fitted to the measured shifts of 6 sites. So few sites, of which only one is in a metal, make the known error itself unsure. The one of Np(VI) was missed by 16 mm/s when it was left out of the fit. We haven't compared this nucleus's calculated couplings with measured ones.", "Spin–orbit coupling is left out, which can move the gradients at and beside Pb and Np. In our tests it moved some heavy elements' by next to nothing, and Bi's in Bi₂Se₃ by over half.", "The gradients are those of the magnetic state, whose order, uneven filling of the orbitals or slight distortion can give a site a gradient or an asymmetry that the structure's symmetry forbids.", "The remaining notes are on the crystal's structure and ground state.", "A partly filled 5f shell has several states in r²SCAN, and a calculation can end in one that is up to 0.1 eV per atom above the lowest, with another gap and another ranking of the magnetic orders.", "The ground state's moments on neptunium are the spins alone, without the orbital moments that spin–orbit coupling brings. The real moments on neptunium, and their order, may be quite different, or they may vanish.", "r²SCAN puts the filled 5f levels of neptunium too high and the empty ones too low, which can close a gap, and then makes its magnetic order unreliable.", "r²SCAN+rVV10 can give a metal moments that are too large, or that the real one lacks, and can choose the wrong order."], "caution": "The crystal's structure or ground state is in some doubt; see the notes after the results.", "structure": {"cell": {"a": 8.213, "c": 21.608}, "sites": [["K", "9d", 0.5, 0, 0.5], ["Pb", "3a", 0, 0, 0], ["Np", "9e", 0.5, 0, 0], ["S", "6c", 0, 0, 0.2644], ["S", "18h", 0.1555, 0.8445, 0.5988]], "relaxed_in": "r²SCAN+rVV10", "starting_structure": "a calculated one from the Alexandria database"}, "values": {"sites": {"Np": {"isomer_shift_mm_per_s": 5, "quadrupole_coupling_mm_per_s": null}}}, "ground_state": {"method": "r²SCAN+rVV10", "program": "dft", "energy_above_hull_meV_per_atom": 38, "magnetic_order": "ferromagnetic", "kind_of_order_is_decided_in_this_method": false}, "notes_on_the_results": {"notes": ["At Np the calculation gives a quadrupole coupling eQVzz of +28.92 mm/s, from Vzz = +14.8 at 71° to its shortest bond (to S) and η = 0.22, with Vzz in 10²¹ V/m².", "No quadrupole coupling is given as a value, since the f shell may be partly filled, and this calculation can't be relied on for which of its orbitals are filled.", "No hyperfine field is given, since at Np it usually comes mostly from the 5f electrons' orbital moment, which needs spin–orbit coupling.", "The remaining notes are on the crystal's structure and ground state.", "The magnetic order is undecided, since the lowest states are too close to rank with confidence.", "The gap depends on the order: in r²SCAN+rVV10 and on the same k-points, another state, with opposed spins and no net moment, has a gap of 0.38 eV."]}, "run_times": {"this_property": ["r²SCAN+rVV10 single point with electric field gradients, 2 runs (15 atoms, spin-polarised, 800 eV cutoff): 6.2 min (6×6×6 k-mesh) and 7.1 min (448 k-points) on 16 vCPUs (Intel Xeon)."]}}